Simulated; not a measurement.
{"formula": "Ir2B3", "space_group": "P6_3/mmc", "property": "surface energy and work function", "of": {"face": "(1 0 -1 0)", "termination": "Ir2B3, with Ir2B3 at 0.90 Å beneath it as cut"}, "method": {"name": "r²SCAN on a slab", "program": "dft"}, "notes": ["The cut breaks 21.2 Ir–B (2.16 to 2.24 Å), 21.2 Ir–Ir (3.11 Å) and 5.3 B–B (2.03 Å) bonds per nm², for the two new faces together.", "The slab is bare and stoichiometric. A learned potential (PET-OMat) chose its cut and starting positions, from which r²SCAN relaxed it.", "The values leave out spin–orbit coupling."], "caution": "Some of these results are doubtful; see the notes after them.", "structure": {"cell": {"a": 3.111, "c": 12.115}, "sites": [["Ir", "4f", "1/3", "2/3", 0.6389], ["B", "2c", "1/3", "2/3", 0.25], ["B", "4f", "1/3", "2/3", 0.0392]], "relaxed_in": "r²SCAN", "starting_structure": "a calculated one from the Alexandria database", "slab": {"atoms": 80, "thickness_A": 10.8, "surface_cell": {"a": 6.22, "b": 12.12, "gamma": 90.0}}}, "values": {"surface_energy_J_per_m2": null, "work_function_eV": null}, "ground_state": {"method": "r²SCAN", "program": "dft", "energy_above_hull_meV_per_atom": 64, "magnetic_order": "none"}, "notes_on_the_results": {"notes": ["More than 3.5 Å below the face, neighbouring atoms move 0.6 Å against each other as the slab relaxes, so it may no longer be a piece of this crystal. So its figures are unreliable, and none is given as a value."], "on_the_method": {"known_error": "None applies, since it gives no value."}}, "run_times": {"this_property": ["The learned potential PET-OMat, first guess at the structure, which DFT may not use (10 atoms): 9 s on 4 vCPUs (AMD EPYC).", "The learned potential PET-OMat, screening and relaxations of candidate slabs, 3 runs (at most 112 atoms): from 29 s (1 face) to 7.9 min (14 faces) on 16 vCPUs (AMD EPYC), summing to 11 min.", "r²SCAN relaxation in a fixed cell, 3 runs (cell with vacuum): from 23 s (20 atoms, 84 k-points, 7 steps) to 96 s (80 atoms, 18 k-points, 9 steps) on 16 vCPUs (AMD EPYC), summing to 2.8 min.", "r²SCAN relaxation in a fixed cell (10 atoms, 144 k-points, cell with vacuum, 5 steps): 15 s on 4 vCPUs (AMD EPYC).", "r²SCAN single point, 5 runs: from 24 s (20 atoms, 198 k-points, cell with vacuum) to 83 s (50 atoms, 90 k-points, cell with vacuum) on 16 vCPUs (AMD EPYC), summing to 4.2 min.", "r²SCAN single point, 3 runs (10 atoms): from 15 s (324 k-points, cell with vacuum) to 87 s (2,250 k-points) on 4 vCPUs (AMD EPYC), summing to 2.0 min.", "Together these used 5.0 vCPU-hours.", "These runs were for 4 cuts of its faces together."]}}